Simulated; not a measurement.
{"formula": "Sc4Ni3Al16", "space_group": "P4/mmm", "property": "relaxed structure and formation energy", "method": {"name": "r²SCAN", "program": "dft", "known_error": "On alloys and other crystals with few anions or none in our tests, it missed measured formation enthalpies by 0.05 eV per atom and volumes by 1.5% on average. Its competing phases and elements may have used any of our builds. Put on one zero, their energies agreed within 0.13 meV per atom in nine of ten, but about one magnetic run in fifty ended in another state."}, "notes": ["A learned potential took the relaxation's first steps, and DFT finished it. No distortion of lower symmetry was looked for, except any that an order of spins or orbitals brings, so the crystal may be unstable against one.", "The hull is built from a list of measured and predicted phases of these elements, in the same method. Most of those were relaxed by a learned potential and then loosely by DFT, which in a few left the potential's cell as it was.", "In our tests the cohesive energies of 22 transition metals missed by 0.4 eV per atom on average, and a compound carries its elements' errors in proportion.", "The states at the Fermi level are averaged over about 0.1 eV.", "A label such as Ni1 counts that element's sites, in the structure's order.", "The formation energy is relative to hcp Sc (ferromagnetic in r²SCAN, unlike the real metal; the moments lower that metal by about 40 meV per Sc atom), ferromagnetic fcc Ni and fcc Al.", "Our list of phases has no other structure of this formula, so none was compared."], "values": {"formation_energy_eV_per_atom": -0.505, "energy_above_hull_meV_per_atom": 31, "cohesive_energy_eV_per_atom": 4.31, "band_gap_eV": 0.0, "states_at_fermi_level_per_eV_per_atom": 0.23, "unenhanced_sommerfeld_coefficient_mJ_per_K2_per_mol_of_atoms": 0.55, "density_g_per_cm3": 3.5, "volume_Å3_per_atom": 16.26, "magnetic_order": "none", "dimensions_of_bonding": 3, "is_polar": false, "nearest_neighbours_Å": {"Ni–Al": 2.31, "Al–Al": 2.63, "Sc–Al": 2.91}, "neighbours": {"Sc": "12 Al at 2.91 to 2.96 Å", "Ni1": "6 Al (4 at 2.31 and 2 at 2.33 Å) [octahedron]", "Ni2": "8 Al at 2.46 Å [cube]", "Al1 and Al3": "1 Ni at 2.31 to 2.33 Å, 4 Al at 2.63 to 2.81 Å and 4 Sc at 2.93 to 2.96 Å", "Al2": "8 Al (4 at 2.81 and 4 at 2.85 Å) and 4 Sc at 2.95 Å [cuboctahedron]", "Al4": "2 Ni at 2.46 Å, 7 Al at 2.63 to 2.98 Å and 2 Sc at 2.91 Å"}, "shortest_distances_of_other_pairs_Å": {"Sc–Ni": 3.34}, "lowest_mixture_of_other_formulas": [{"formula": "ScAl3", "space_group": "Pm-3m", "share_of_atoms": 0.661, "formation_energy_eV_per_atom": -0.481, "structure_is_from": "the Materials Project"}, {"formula": "Ni2Al3", "space_group": "P-3m1", "share_of_atoms": 0.304, "formation_energy_eV_per_atom": -0.64, "structure_is_from": "the Materials Project"}, {"formula": "ScNiAl2", "space_group": "Cmcm", "share_of_atoms": 0.035, "formation_energy_eV_per_atom": -0.686, "structure_is_from": "the Materials Project"}], "energy_above_that_mixture_meV_per_atom": 31}, "structure": {"cell": {"a": 5.89, "c": 10.779}, "sites": [["Sc", "4i", 0, 0.5, 0.1898], ["Ni", "1a", 0, 0, 0], ["Ni", "2e", 0, 0.5, 0.5], ["Al", "2g", 0, 0, 0.2158], ["Al", "2h", 0.5, 0.5, 0.1958], ["Al", "4j", 0.2768, 0.2768, 0], ["Al", "8r", 0.2528, 0.2528, 0.378]], "relaxed_in": "r²SCAN", "before_relaxation": {"source": "a calculated one from the Alexandria database", "space_group": "P4/mmm", "cell": {"a": 5.935, "c": 10.809}, "sites": [["Sc", "4i", 0, 0.5, 0.1896], ["Ni", "1a", 0, 0, 0], ["Ni", "2e", 0, 0.5, 0.5], ["Al", "2g", 0, 0, 0.2171], ["Al", "2h", 0.5, 0.5, 0.196], ["Al", "4j", 0.2773, 0.2773, 0], ["Al", "8r", 0.2541, 0.2541, 0.3772]]}}, "notes_on_the_results": {"notes": ["The relaxed crystal is itself among the listed phases, one from Alexandria.", "No lower state came from starting with parallel or opposed spins."]}, "run_times": {"relaxation_and_ground_state": ["The learned potential PET-OMat, first guess at the structure, which DFT may not use (23 atoms): 9 s on 4 vCPUs (Intel Xeon).", "r²SCAN single point, 3 runs (23 atoms): from 12 s (100 k-points, light settings) to 16 s (36 k-points, spin-polarised) on 4 vCPUs (AMD EPYC), summing to 41 s.", "r²SCAN single point, 9 runs: from 8 s (23 atoms, 100 k-points, spin-polarised, light settings) to 24 s (46 atoms, 54 k-points, spin-polarised, light settings) on 16 vCPUs (AMD EPYC), summing to 1.8 min.", "r²SCAN relaxation (23 atoms, 100 k-points, 5 steps): 10 s on 16 vCPUs (AMD EPYC).", "r²SCAN single point with band energies (23 atoms, 128 k-points, bands at 72 k-points): 14 s on 16 vCPUs (AMD EPYC).", "Together these used 39 vCPU-minutes."]}}